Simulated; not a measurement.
{"formula": "Fe3RhPt12", "space_group": "P4/mmm", "property": "electric field gradients and quadrupole couplings", "method": {"name": "r²SCAN", "program": "dft", "known_error": "In our tests on 74 crystals, none a known magnet or with a U, 83 quadrupole couplings lay typically 10% from the measured ones, but small ones can be far off, and in four salts with nearly degenerate d orbitals Fe's Mössbauer splittings were mostly 1.6 to 3 times too large."}, "notes": ["Spin–orbit coupling is left out, which can move the gradients at and beside Pt. In our tests it moved some heavy elements' by next to nothing, and Bi's in Bi₂Se₃ by over half.", "The gradients are those of the magnetic state, whose order, uneven filling of the orbitals or slight distortion can give a site a gradient or an asymmetry that the structure's symmetry forbids.", "The remaining notes are on the crystal's structure and ground state.", "r²SCAN puts the magnetic metals Cr, Fe and Co too low in energy beside many of their compounds, so one that has been made can seem unstable, most of all where that element is among its competing phases.", "r²SCAN can give a metal moments that are too large, or that the real one lacks, and can choose the wrong order."], "caution": "Some of these results are doubtful; see the notes after them.", "values": {"sites": null}, "structure": {"cell": {"a": 3.888, "c": 15.571}, "sites": [["Fe", "1a", 0, 0, 0], ["Fe", "2g", 0, 0, 0.2504], ["Rh", "1b", 0, 0, 0.5], ["Pt", "1c", 0.5, 0.5, 0], ["Pt", "1d", 0.5, 0.5, 0.5], ["Pt", "2h", 0.5, 0.5, 0.2484], ["Pt", "4i", 0, 0.5, 0.1243], ["Pt", "4i", 0, 0.5, 0.3723]], "relaxed_in": "r²SCAN", "starting_structure": "a calculated one from the Alexandria database"}, "ground_state": {"method": "r²SCAN", "program": "dft", "energy_above_hull_meV_per_atom": 12, "magnetic_order": "ferrimagnetic", "kind_of_order_is_decided_in_this_method": false}, "notes_on_the_results": {"notes": ["The gradients are for atoms at rest. Vzz is the tensor's principal value of largest size, in 10²¹ V/m², and η its asymmetry. A site's number counts its element's sites in the structure's order. None is given as a value, since a gradient at Pt didn't settle.", "At Pt1, Vzz = −6.78 along c and η = 0.18.", "The gradient at Pt2 didn't settle, since its Vzz of about −0.43 changes by 0.35 on a coarser mesh of k-points.", "At Pt3, Vzz = −7.31 along c and η = 0.19.", "At Pt4, Vzz = −7.70 to −5.86 at right angles to c and η = 0.01 to 0.15.", "At Pt5, Vzz = −3.68 to +3.04 and η = 0.40 to 0.96. A coarser mesh of k-points changes it by 7%.", "By Löwdin's projections, Pt1's d orbitals hold 8.99 electrons, and dxy + dx²−y² − (dxz + dyz)/2 − dz² is +0.07, with z along the axis of Vzz; Pt3's d orbitals hold 8.99 electrons, and dxy + dx²−y² − (dxz + dyz)/2 − dz² is +0.07, with z along the axis of Vzz; Pt4's d orbitals hold 8.99 electrons, and dxy + dx²−y² − (dxz + dyz)/2 − dz² is +0.07, with z along the axis of Vzz. These counts move charge from anions to cations, so they compare only between sites with like neighbours, and to about 0.03 electron. A positive imbalance makes Vzz more positive, but uneven p orbitals, which aren't counted, often outweigh it.", "Vzz at other sites: Fe1 −0.50 to −0.42, Fe2 −0.98 to −0.74, Rh −3.26 to +2.87 (with η = 0.93, so of unsure sign).", "At another element's site that isn't called unsure, a coarser mesh of k-points may change the gradient by up to a quarter, or by 0.04 × 10²¹ V/m² where it is small.", "The remaining notes are on the crystal's structure and ground state.", "The magnetic order is undecided, since the lowest states are too close to rank with confidence.", "In its magnetic order, a distortion shifts atoms by up to 0.02 Å, which is averaged out in the structure that is given."]}, "run_times": {"this_property": ["r²SCAN single point with electric field gradients, 2 runs (32 atoms, spin-polarised, 800 eV cutoff): 4.0 min (112 k-points) and 13 min (252 k-points) on 16 vCPUs (AMD EPYC).", "r²SCAN single point (32 atoms, 432 k-points, spin-polarised): 16 min on 16 vCPUs (Intel Xeon).", "Together these used 8.7 vCPU-hours."]}}